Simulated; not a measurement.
{"formula": "Na2BaTi2Si4O14", "space_group": "Ima2", "property": "electronic permittivity and Born charges", "method": {"name": "HSE06 perturbation theory, with the ions held, on the structure from r²SCAN", "program": "dft", "known_error": "In our tests of HSE06 on 19 crystals without moments, the electronic permittivity was typically 2% from the measured one, and at worst 35% too low."}, "notes": ["The indices and the reflectance, at normal incidence, hold well below the gap and above the vibrations, and the polarisability is by Clausius and Mossotti's relation. A single permittivity is a mean over directions, and the single index and the reflectance follow from the mean electronic permittivity. The principal indices are listed lowest first, and the birefringence is their spread.", "Tensors have x along a and y in the plane of a and b, and a Born tensor is that of the atom at its site's listed position, with a row for each direction of the field. An element's sites are numbered in the structure's order.", "The remaining notes are on the crystal's structure and ground state.", "In a wide-gap oxide of Ti, V, Nb, Ta, Mo or W, the gap in r²SCAN is typically 0 to 15% below the measured edge of absorption, by our tests."], "caution": "Some of these results are doubtful; see the notes after them.", "values": {"electronic_permittivity": 2.96, "refractive_index": 1.72, "principal_refractive_indices": [1.704, 1.716, 1.745], "birefringence": 0.042, "reflectance_below_the_gap": 0.07, "electronic_polarisability_Å3_per_formula_unit": 27.7, "electronic_permittivity_tensor": [[2.9, 0, 0], [0, 2.94, 0], [0, 0, 3.05]], "born_charges_e": [{"site": "Na1", "mean": 1.08, "tensor": [[1.17, -0.07, 0], [-0.1, 0.82, 0], [0, 0, 1.23]]}, {"site": "Na2", "mean": 1.17, "tensor": [[1.1, 0, 0], [0, 1.16, 0.02], [0, 0.06, 1.23]]}, {"site": "Ba", "mean": 2.7, "tensor": [[2.07, 0, 0], [0, 3.17, 0.02], [0, 0.06, 2.86]]}, {"site": "Ti1", "mean": 4.49, "tensor": [[4.4, 0, 0], [0, 4.17, 0.57], [0, 0.15, 4.9]]}, {"site": "Ti2", "mean": 4.75, "tensor": [[4.71, 0, 0], [0, 4.5, 0.12], [0, 0.17, 5.03]]}, {"site": "Si1", "mean": 3.42, "tensor": [[3.62, -0.56, -0.22], [0.01, 3.59, 0.21], [0.03, -0.18, 3.04]]}, {"site": "Si2", "mean": 3.55, "tensor": [[3.65, -0.61, 0.27], [0, 3.63, -0.26], [0.06, 0.13, 3.36]]}, {"site": "O1", "mean": -1.98, "tensor": [[-0.92, 0, 0], [0, -1.12, -0.27], [0, -0.14, -3.88]]}, {"site": "O2", "mean": -2.16, "tensor": [[-1.08, 0, 0], [0, -1.36, -0.36], [0, -0.27, -4.04]]}, {"site": "O3", "mean": -1.88, "tensor": [[-1.29, 0.19, -0.01], [0.05, -1.19, 0], [-0.01, -0.04, -3.16]]}, {"site": "O4", "mean": -1.91, "tensor": [[-1.46, -0.01, 0.01], [0.01, -3.01, 0.35], [0.01, 0.57, -1.24]]}, {"site": "O5", "mean": -2.06, "tensor": [[-2.5, 1.35, -0.34], [1.12, -2.39, 0.31], [-0.35, 0.35, -1.29]]}, {"site": "O6", "mean": -2.01, "tensor": [[-2.4, 1.22, 0.04], [1.02, -2.28, -0.03], [-0.03, 0.03, -1.34]]}, {"site": "O7", "mean": -2.05, "tensor": [[-2.65, 0.37, 0.11], [0.44, -1.99, 0.06], [0.2, 0.13, -1.5]]}, {"site": "O8", "mean": -2.08, "tensor": [[-2.69, 0.39, -0.28], [0.44, -2.02, 0.18], [-0.35, 0.17, -1.53]]}]}, "measured": ["Measured: refractive index 1.732 (batisite, at 589 nm, middle principal value).", "Measured: refractive index 1.789 (batisite, at 589 nm, greatest principal value)."], "structure": {"cell": {"a": 10.413, "b": 13.918, "c": 8.1}, "sites": [["Na", "4a", 0, 0, 0], ["Na", "4b", 0.25, 0.1509, 0.0064], ["Ba", "4b", 0.25, 0.7489, 0.5015], ["Ti", "4b", 0.25, 0.5316, 0.7725], ["Ti", "4b", 0.25, 0.5333, 0.2747], ["Si", "8c", 0.0297, 0.1445, 0.2962], ["Si", "8c", 0.0298, 0.1452, 0.6925], ["O", "4b", 0.25, 0.5343, 0.9838], ["O", "4b", 0.25, 0.5474, 0.4856], ["O", "8c", 0.0367, 0.1409, 0.4943], ["O", "8c", 0.0892, 0.2492, 0.2422], ["O", "8c", 0.1173, 0.0659, 0.7809], ["O", "8c", 0.1192, 0.0647, 0.2121], ["O", "8c", 0.1188, 0.6387, 0.7383], ["O", "8c", 0.1191, 0.6405, 0.2478]], "relaxed_in": "r²SCAN", "starting_structure": "a calculated one from the Materials Project"}, "ground_state": {"method": "r²SCAN", "program": "dft", "energy_above_hull_meV_per_atom": 15, "magnetic_order": "none"}, "notes_on_the_results": {"notes": ["Those differ slightly, which adds to the error of any difference between the runs, and can by itself fail a check.", "The field's k-mesh was a little too coarse. So HSE06's response is corrected by two thirds of the change that r²SCAN shows from that mesh to a converged one, since HSE06's electronic permittivity changed by about that share in our tests. Uncorrected, the mean electronic permittivity is 2.96.", "The structure's stability wasn't tested in HSE06. In r²SCAN a vibration at Γ is imaginary, at 80i cm⁻¹."]}, "run_times": {"this_property": ["HSE06 single point (46 atoms, 8 k-points): 66 s on 16 vCPUs (Intel Xeon).", "HSE06 DFPT permittivity and Born charges with their ground state (46 atoms, 8 k-points): 28 min on 32 vCPUs (Intel Xeon).", "r²SCAN DFPT permittivity and Born charges with their ground state (46 atoms, 8 k-points): 4.0 min on 16 vCPUs (Intel Xeon).", "r²SCAN DFPT permittivity and Born charges with their ground state (46 atoms, 3×3×3 k-mesh, further k-points of its own for the field's response): 54 s on 16 vCPUs (Intel Xeon).", "Together these used 17 vCPU-hours."]}}